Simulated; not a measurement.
{"material": "amorphous Ba₀.₇Al₀.₃O₁.₁₅ on GaN", "family": "amorphous insulators on GaN and silicon carbide", "design": {"channel": "GaN", "host": "Ba", "guest": "Al", "share": 0.3, "nitrogen": 0}, "what": "one cell of amorphous Ba₀.₇Al₀.₃O₁.₁₅", "formula": "Al14Ba32O53", "method": "Quenched from the melt with the learned potential PET-MAD, which also gave the vibrations, and relaxed with its cell in r²SCAN (our DFT code). The gap with vibrations is from one snapshot, so its difference from the gap at rest is noisy. A gap is at Γ. It passes over one filled level for every 20 anions, and up to as many empty ones that are spread over fewer than ten atoms. Our DFT code is version 0.2.0, and VASP is version 6.6.1, in our patched build r10. PET-MAD gives forces in two ways, as the gradient of its energy and by a quicker direct prediction, which needn't agree with it. This cell was quenched with the gradient, and the glasses in the method's own check against measurements with the direct forces. The optical permittivity is from r²SCAN in VASP.", "check_against_measurements": {"summary": "Barriers for holes were compared with 18 photoemission values from three groups, mostly of simple oxides on GaN. A change of insulator within one group's values was 0.63 eV off, against 1.03 eV for predicting no change, but among the metal oxides alone it was hardly better than predicting no change. Barriers for electrons failed the same check (1.6 eV off, no better than no change), and oxynitrides, the interface's own dipole and the other properties are unchecked.", "properties": {"barrier for holes": {"bar": "missed, with an error in a change of 0.63 eV, where 0.5 was allowed and predicting no change gives 1.03", "least_change_taken_as_resolved": "0.65 eV"}}, "failed": {"barrier for electrons": "an error in a change of 1.63 eV, against a bar of 0.50 and 1.60 for predicting no change"}}, "known_limit": "Against 12 measured cases on GaN and SiC, ten of this method's conduction edges were within about 0.8 eV, as often high as low. MgO's was about 3 eV too low, and that of an oxide of Al and Ti 1.5 eV too high. So a change in the barrier for electrons between insulators was no better than predicting none.", "caveats": ["By our own rule, a cell is partly crystallised if its cations' strongest Bragg peak is over half a perfect crystal's. Glassy ones have 0.15 to 0.4 of it, and some lie between.", "The hybrid's gaps of these glasses can miss those of real films by about 2 eV either way. Silica's is 9.9 eV against a measured 8.9 (Afanas'ev and Stesmans, 2000), and MgO's barriers on GaN are 2.3 eV for holes and 0.1 for electrons, against a measured 1.2 and 2.8 (Supardan and colleagues, 2019)."], "quench_ps": 13.8, "partly_crystallised": false, "density_g_cm3": 4.657, "optical_permittivity_zz": 3.207, "gap_ev": {"r2scan": 2.764, "hse06": 3.647, "dielectric_dependent_pbe0": 4.861, "dielectric_dependent_pbe0_with_vibrations": 4.841}, "cations": {"Al": {"anions_around": 4.0, "median_bond_angstrom": 1.766}, "Ba": {"anions_around": 5.531, "median_bond_angstrom": 2.718}}, "largest_force_left_ev_angstrom": 0.025, "structure_from_learned_potential": {"lattice_angstrom": [[12.614, 0.0, 0.0], [0.0, 12.614, 0.0], [0.0, 0.0, 12.614]], "sites_fractional": [["O", 0.3644, 0.1723, 0.6905], ["Al", 0.5641, 0.0353, 0.3099], ["Ba", 0.3142, 0.0188, 0.8256], ["O", 0.726, 0.6335, 0.72], ["O", 0.6357, 0.116, 0.6817], ["Ba", 0.3758, 0.4263, 0.8776], ["O", 0.301, 0.5807, 0.2185], ["Al", 0.7604, 0.216, 0.0494], ["Ba", 0.3828, 0.0222, 0.5505], ["O", 0.5361, 0.5591, 0.2532], ["Ba", 0.9524, 0.5818, 0.0052], ["O", 0.1317, 0.6657, 0.7092], ["Ba", 0.232, 0.0718, 0.2718], ["O", 0.8402, 0.4853, 0.1654], ["O", 0.4401, 0.4947, 0.0592], ["Ba", 0.1828, 0.4153, 0.0999], ["O", 0.6309, 0.2512, 0.0247], ["O", 0.8972, 0.7071, 0.8542], ["Ba", 0.6446, 0.9186, 0.7492], ["O", 0.112, 0.2255, 0.5328], ["Ba", 0.1931, 0.2756, 0.7119], ["Ba", 0.9114, 0.5868, 0.3261], ["O", 0.0841, 0.8545, 0.9915], ["O", 0.7239, 0.5725, 0.935], ["Ba", 0.0268, 0.8385, 0.2653], ["O", 0.2196, 0.2777, 0.9266], ["Ba", 0.5477, 0.1787, 0.8528], ["O", 0.8155, 0.0915, 0.0291], ["Ba", 0.081, 0.0332, 0.5446], ["Ba", 0.8182, 0.0185, 0.2359], ["Al", 0.2699, 0.1797, 0.011], ["Ba", 0.2889, 0.5001, 0.502], ["O", 0.4005, 0.1359, 0.9907], ["O", 0.6056, 0.3533, 0.2822], ["O", 0.486, 0.4547, 0.46], ["O", 0.7918, 0.256, 0.1884], ["O", 0.3395, 0.6836, 0.5182], ["Ba", 0.9138, 0.6371, 0.6345], ["O", 0.6605, 0.1392, 0.3214], ["O", 0.7366, 0.8891, 0.5381], ["O", 0.2317, 0.9507, 0.4325], ["Ba", 0.6517, 0.4571, 0.0826], ["Al", 0.7738, 0.4204, 0.4856], ["O", 0.4388, 0.0752, 0.2655], ["Ba", 0.4671, 0.2492, 0.1631], ["Ba", 0.1444, 0.7724, 0.5246], ["Al", 0.76, 0.6781, 0.8492], ["O", 0.3209, 0.6329, 0.8479], ["Ba", 0.5245, 0.2962, 0.6005], ["Ba", 0.0201, 0.3333, 0.401], ["O", 0.1331, 0.497, 0.3566], ["Al", 0.4305, 0.5849, 0.1653], ["O", 0.5425, 0.3678, 0.7874], ["O", 0.5219, 0.8538, 0.6095], ["Ba", 0.7438, 0.1077, 0.5238], ["Ba", 0.7297, 0.4195, 0.7911], ["O", 0.9505, 0.8748, 0.6239], ["O", 0.2455, 0.4663, 0.7143], ["O", 0.8486, 0.3205, 0.0062], ["O", 0.1869, 0.0655, 0.9849], ["Ba", 0.0559, 0.8328, 0.7906], ["Al", 0.7109, 0.2671, 0.3039], ["O", 0.2532, 0.9086, 0.1366], ["Ba", 0.5157, 0.6942, 0.9286], ["O", 0.5828, 0.7628, 0.4143], ["Al", 0.8739, 0.8702, 0.5058], ["O", 0.174, 0.7225, 0.3372], ["Ba", 0.0138, 0.1753, 0.0246], ["Al", 0.1436, 0.9565, 0.0642], ["Ba", 0.369, 0.7835, 0.3456], ["Al", 0.575, 0.47, 0.3539], ["Al", 0.8831, 0.3584, 0.1406], ["Al", 0.172, 0.601, 0.2732], ["O", 0.5598, 0.9927, 0.4425], ["O", 0.2615, 0.2308, 0.1403], ["O", 0.9146, 0.7485, 0.4484], ["Ba", 0.2304, 0.707, 0.0355], ["Al", 0.1983, 0.5747, 0.7938], ["O", 0.9003, 0.4771, 0.5005], ["O", 0.4586, 0.886, 0.8709], ["Ba", 0.5863, 0.6202, 0.5586], ["O", 0.847, 0.8113, 0.1745], ["O", 0.0488, 0.0147, 0.1521], ["O", 0.0124, 0.3242, 0.1678], ["O", 0.911, 0.9791, 0.4226], ["Al", 0.6033, 0.8709, 0.4963], ["Ba", 0.6609, 0.7424, 0.2365], ["O", 0.2175, 0.921, 0.6802], ["O", 0.6174, 0.9428, 0.2206], ["O", 0.1333, 0.5433, 0.9157], ["Ba", 0.3564, 0.767, 0.6986], ["O", 0.455, 0.7186, 0.1219], ["O", 0.6985, 0.5148, 0.4088], ["Ba", 0.8569, 0.8794, 0.9951], ["Ba", 0.4534, 0.9425, 0.0816], ["O", 0.7928, 0.2999, 0.4107], ["O", 0.7033, 0.39, 0.5994], ["O", 0.0842, 0.6145, 0.164], ["O", 0.6956, 0.7921, 0.8987]]}, "structure_after_r2scan": {"lattice_angstrom": [[12.371, 0.04, 0.036], [0.04, 12.84, 0.039], [0.036, 0.039, 12.617]], "sites_fractional": [["O", 0.3711, 0.1705, 0.6871], ["Al", 0.564, 0.0345, 0.3083], ["Ba", 0.3129, 0.0233, 0.8241], ["O", 0.7124, 0.6432, 0.7292], ["O", 0.6481, 0.1107, 0.686], ["Ba", 0.3692, 0.4253, 0.8832], ["O", 0.3001, 0.5877, 0.2058], ["Al", 0.762, 0.2191, 0.0474], ["Ba", 0.3834, 0.0258, 0.5432], ["O", 0.536, 0.562, 0.2516], ["Ba", 0.9527, 0.5829, 0.0063], ["O", 0.1287, 0.6618, 0.7047], ["Ba", 0.2237, 0.0718, 0.273], ["O", 0.8536, 0.4791, 0.1664], ["O", 0.4495, 0.5139, 0.0481], ["Ba", 0.1823, 0.4075, 0.1154], ["O", 0.6326, 0.2594, 0.0188], ["O", 0.8986, 0.7065, 0.852], ["Ba", 0.6455, 0.9157, 0.7479], ["O", 0.1194, 0.2204, 0.5263], ["Ba", 0.1963, 0.2754, 0.7063], ["Ba", 0.9061, 0.5893, 0.3266], ["O", 0.0851, 0.8566, 0.9892], ["O", 0.7259, 0.5805, 0.9435], ["Ba", 0.0346, 0.8277, 0.2663], ["O", 0.2163, 0.2631, 0.9246], ["Ba", 0.5509, 0.1828, 0.847], ["O", 0.8157, 0.0954, 0.029], ["Ba", 0.0806, 0.033, 0.5471], ["Ba", 0.8249, 0.0209, 0.2345], ["Al", 0.2765, 0.1758, 0.014], ["Ba", 0.2788, 0.5127, 0.4986], ["O", 0.4094, 0.1339, 0.9907], ["O", 0.6019, 0.3566, 0.2824], ["O", 0.48, 0.4578, 0.4583], ["O", 0.7887, 0.2588, 0.1881], ["O", 0.3554, 0.6823, 0.5244], ["Ba", 0.9037, 0.6374, 0.6349], ["O", 0.6535, 0.1436, 0.3156], ["O", 0.7363, 0.8838, 0.5426], ["O", 0.2276, 0.9427, 0.4286], ["Ba", 0.6548, 0.4579, 0.0879], ["Al", 0.7735, 0.423, 0.4857], ["O", 0.4321, 0.0687, 0.272], ["Ba", 0.4771, 0.2352, 0.1652], ["Ba", 0.1392, 0.7766, 0.5308], ["Al", 0.7587, 0.6844, 0.8554], ["O", 0.3224, 0.6301, 0.8397], ["Ba", 0.5252, 0.3072, 0.5977], ["Ba", 0.0199, 0.3291, 0.3964], ["O", 0.1397, 0.4751, 0.3246], ["Al", 0.4342, 0.5933, 0.1601], ["O", 0.5365, 0.3721, 0.7847], ["O", 0.5156, 0.8627, 0.6067], ["Ba", 0.7435, 0.1019, 0.52], ["Ba", 0.7225, 0.4327, 0.7959], ["O", 0.9521, 0.8762, 0.626], ["O", 0.2421, 0.4635, 0.7123], ["O", 0.8565, 0.3184, 0.0061], ["O", 0.1992, 0.0579, 0.0018], ["Ba", 0.0556, 0.8275, 0.7914], ["Al", 0.7074, 0.2689, 0.305], ["O", 0.2427, 0.8949, 0.1525], ["Ba", 0.5153, 0.6921, 0.9262], ["O", 0.5804, 0.7679, 0.4116], ["Al", 0.8752, 0.8694, 0.5081], ["O", 0.1728, 0.6934, 0.3605], ["Ba", 0.0181, 0.1709, 0.0189], ["Al", 0.1421, 0.9504, 0.0708], ["Ba", 0.3641, 0.7828, 0.3454], ["Al", 0.572, 0.4725, 0.3522], ["Al", 0.889, 0.3523, 0.1408], ["Al", 0.1713, 0.5957, 0.2676], ["O", 0.5685, 0.994, 0.441], ["O", 0.2703, 0.2306, 0.1412], ["O", 0.9198, 0.7494, 0.4536], ["Ba", 0.2311, 0.7036, 0.0298], ["Al", 0.1976, 0.5728, 0.7897], ["O", 0.904, 0.4763, 0.4955], ["O", 0.4472, 0.8823, 0.8728], ["Ba", 0.5737, 0.6242, 0.5547], ["O", 0.8498, 0.8137, 0.1792], ["O", 0.0401, 0.0085, 0.1521], ["O", 0.0161, 0.3059, 0.1716], ["O", 0.9104, 0.9779, 0.4256], ["Al", 0.6027, 0.8716, 0.4957], ["Ba", 0.6576, 0.751, 0.2301], ["O", 0.2143, 0.9269, 0.6806], ["O", 0.6178, 0.9477, 0.2152], ["O", 0.1359, 0.5426, 0.9152], ["Ba", 0.3546, 0.773, 0.7007], ["O", 0.4583, 0.726, 0.1222], ["O", 0.6978, 0.5148, 0.4063], ["Ba", 0.8597, 0.8832, 0.0], ["Ba", 0.4459, 0.9391, 0.0811], ["O", 0.7853, 0.3002, 0.4155], ["O", 0.7047, 0.4045, 0.604], ["O", 0.0799, 0.6314, 0.1665], ["O", 0.6975, 0.798, 0.9064]]}, "run_times": ["r²SCAN and HSE06 on the channel's crystal in our DFT code (4 atoms): 11 s on 16 vCPUs (Intel Xeon).", "melt and quench of the insulator on the channel with PET-MAD, 10 runs (278 atoms): 665 to 1,303 s each on 16 vCPUs (AMD EPYC, Intel Xeon).", "r²SCAN relaxation of the stack in our DFT code, 10 runs (368 atoms): 548 to 1,265 s each on 16 vCPUs (AMD EPYC, Intel Xeon).", "melt, quench and vibrations of the glass with PET-MAD, on its energy's gradient, 6 runs (99 atoms): 2,522 to 2,604 s each on 4 vCPUs (AMD EPYC).", "r²SCAN relaxation of the glass in our DFT code, 6 runs (99 atoms): 141 to 354 s each on 16 vCPUs (AMD EPYC, Intel Xeon).", "levels of the glass in our DFT code, once with HSE06 and twice with dielectric-dependent PBE0, 6 runs (99 atoms): 276 to 429 s each on 16 vCPUs (AMD EPYC, Intel Xeon)."]}